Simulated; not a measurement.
{"material": "P6₃/mmc AlTi₄N₃(0001) on P6/mmm MgB₂(10-11)", "family": "joints between two conductors", "design": {"substrate": "MgB2", "film": "AlTi4N3", "fit": 1}, "method": "One abrupt interface between two stoichiometric slabs in vacuum, at 0 K, with the film strained to the substrate. Indices are on the axes of each space group's standard setting. Each crystal was relaxed beforehand in r²SCAN+rVV10 in VASP. The learned potential PET-MAD ranked its faces and endings, and with D3 chose the arrangement, and but for magnetic metals and some other magnets set the film's thinning and inner displacements and each slab's far face, which DFT holds as they are. r²SCAN+rVV10 in our DFT code (PAW, 480 eV, dipole correction) relaxed up to 6 Å on each side of the interface, and the same atoms of each slab alone, for up to three pairs of endings. The values are those of the pair with the highest work of separation less the cost of its two cuts, which is the potential's less what the bare slabs gain in DFT.", "check_against_measurements": {"summary": "The works were compared with published values for 30 pairs. The 6 pairs of solid elements, whose values rest on estimated surface energies, were 0.27 J/m² off (root mean square), but the 24 of a metal on a carbide, nitride or boride, mostly measured as liquid drops and then raised by 28% (the median by which the solid metals' calculated surface energies exceed their liquids' measured surface tensions), were 1.3 J/m² too high on average, and their differences hardly beat predicting none (1.15 against 1.26 J/m²). The work functions of 41 faces, nearly all of elements, were 0.31 eV off, and 0.11 eV too low on average. Works between other compounds, and the distance, are unchecked. About a fifth of the library was added after this comparison: most of its magnets, ordered alloys and semimetals, every crystal of over 24 atoms, and those with Pr, Nd or a noble gas.", "properties": {"work of separation": {"bar": "missed, with an error in a change of 1.18 J/m², against a bar of 0.45 and 1.44 for predicting no change", "least_change_taken_as_resolved": "1.45 J/m²"}, "contact potential": {"bar": "missed, with an error in a change of 0.41 eV, against a bar of 0.30 and 0.82 for predicting no change", "least_change_taken_as_resolved": "0.45 eV"}}}, "warnings": ["Nothing tests how far the two crystals would react in time, or whether this interface could be grown. Other faces, endings or oxygen contents can give very different values."], "substrate": {"formula": "MgB2", "space_group": "P6/mmm", "lattice_lengths_A": [3.068, 3.068, 3.491], "face": "(10-11)", "cells_in_the_ending": 1, "outer_planes_before_relaxing": "B, Mg at 0.4 Å, B at 0.7 Å, B at 2.1 Å", "on_the_relaxed_bare_face": "each element's outermost atom lies at a depth of 0.0 Å for B and 0.2 Å for Mg", "bare_work_function_eV": 3.58}, "film": {"formula": "AlTi4N3", "space_group": "P6_3/mmc", "lattice_lengths_A": [2.978, 2.978, 23.392], "face": "(0001)", "cells_in_the_ending": 1, "outer_planes_before_relaxing": "Ti, N at 1.2 Å, Ti at 2.4 Å", "on_the_relaxed_bare_face": "each element's outermost atom lies at a depth of 0.0 Å for Ti, 1.1 Å for N and 9.5 Å for Al", "note": "The lattice lengths are the unstrained crystal's, and the bare levels the strained film's.", "bare_work_function_eV": 4.9}, "fit": "9 cells of AlTi₄N₃(0001) on 5 of MgB₂(10-11), with [2-1-10] along [10-1-2], in 67.3 Å² and 162 atoms; the film is strained by −0.9% and −1.8% in the plane and +1.0% along its normal", "values": {"work_of_separation_J_per_m2": 4.07, "shortest_distance_across_A": 2.18, "contact_potential_eV": 1.32}, "standard_errors": {}, "definitions": {"work_of_separation_J_per_m2": "The energy to part the interface into two relaxed slabs, with the film still strained.", "shortest_distance_across_A": "The shortest distance between an atom of the substrate and one of the film.", "contact_potential_eV": "The film's work function less the substrate's, on the bare faces that join."}, "search": ["the learned potential PET-MAD, with D3's dispersion, relaxed 32 placings of 2 pairs of endings, and has a work of separation of 4.80 J/m² for this one", "MgB₂ ends, before relaxing and in one cell of its face, in B, Mg at 0.4 Å, B at 0.7 Å, B at 2.1 Å", "AlTi₄N₃ ends, before relaxing and in one cell of its face, in Ti, N at 1.2 Å, Ti at 2.4 Å"], "other_endings": [], "bonding": "shortest distance across 2.18 Å (Ti–B, the film's atom first); contacts within 1.17 times their covalent radii and 0.7 Å of both atoms' shortest: Ti–B 29.7 per nm² at 2.18–2.76 Å, Ti–Mg 8.9 per nm² at 2.65–2.89 Å", "structure": {"cell_A": [[0.0, 8.774, 0.0], [-7.669, -4.387, 0.0], [0.0, 0.0, 35.84]], "symbols": "B Mg B B Mg B B Mg B B Mg B B Mg B B Mg B B Mg B B Mg B B Mg B B Mg B B Mg B B Mg B B Mg B B Mg B B Mg B B Mg B B Mg B B Mg B B Mg B B Mg B B Mg B B Mg B B Mg B B Mg B B Mg B B Mg B B Mg B B Mg B B Mg B B Mg B Al Ti N Ti N Ti N Ti Al Ti N Ti N Ti N Ti Al Ti N Ti N Ti N Ti Al Ti N Ti N Ti N Ti Al Ti N Ti N Ti N Ti Al Ti N Ti N Ti N Ti Al Ti N Ti N Ti N Ti Al Ti N Ti N Ti N Ti Al Ti N Ti N Ti N Ti", "substrate_atoms": 90, "positions_from_the_learned_potential_A": [[-6.13, 2.81, 6.73], [-4.61, 0.82, 6.86], [-4.6, 3.26, 7.07], [-4.6, 4.34, 8.65], [-6.14, 2.36, 9.09], [-4.6, 0.42, 9.33], [-4.6, 1.48, 10.76], [-4.6, 3.95, 11.12], [-6.14, 2.02, 11.45], [-6.14, 3.1, 12.86], [-4.6, 1.17, 13.18], [-4.6, 3.64, 13.54], [-6.13, 0.34, 14.92], [-6.15, 2.72, 15.27], [-4.56, 0.85, 15.59], [-4.53, 1.84, 17.04], [-5.98, -0.15, 17.15], [-5.96, 2.08, 17.89], [-3.07, 2.81, 6.73], [-1.54, 0.82, 6.86], [-1.53, 3.26, 7.07], [-1.53, 4.34, 8.65], [-3.07, 2.36, 9.09], [-1.53, 0.42, 9.33], [-1.53, 1.48, 10.76], [-1.54, 3.95, 11.12], [-3.07, 2.02, 11.45], [-3.07, 3.1, 12.86], [-1.54, 1.18, 13.18], [-1.54, 3.66, 13.56], [-3.05, 0.33, 14.91], [-3.06, 2.78, 15.28], [-1.54, 0.92, 15.61], [-1.54, 2.01, 17.13], [-3.04, 0.03, 17.25], [-3.08, 2.5, 17.75], [-4.6, -1.58, 6.73], [-3.07, 5.21, 6.86], [-3.07, -1.13, 7.07], [-3.07, -0.05, 8.65], [-4.6, -2.03, 9.09], [-3.07, 4.81, 9.33], [-3.07, 5.87, 10.76], [-3.07, -0.43, 11.12], [-4.6, -2.36, 11.45], [-4.6, -1.29, 12.86], [-3.06, 5.56, 13.2], [-3.05, -0.76, 13.55], [-4.6, 4.73, 14.93], [-4.59, -1.67, 15.27], [-3.08, 5.22, 15.68], [-3.11, 6.23, 17.53], [-4.77, 4.26, 17.17], [-4.78, -2.21, 17.85], [-7.67, -1.58, 6.73], [-6.14, 5.21, 6.86], [-6.13, -1.13, 7.07], [-6.13, -0.05, 8.65], [-0.0, 2.36, 9.09], [-6.14, 4.81, 9.33], [-6.13, -2.91, 10.76], [-6.14, -0.43, 11.12], [-7.67, -2.36, 11.45], [-0.0, 3.1, 12.86], [-6.14, -3.22, 13.18], [-6.14, -0.75, 13.54], [-0.02, 0.34, 14.91], [-0.01, 2.78, 15.27], [-6.18, 5.23, 15.58], [-6.21, -2.53, 17.03], [-0.03, 0.05, 17.22], [-0.01, 2.47, 17.74], [-1.53, 7.19, 6.73], [-0.0, 5.21, 6.86], [-7.67, 3.26, 7.07], [-7.67, 4.34, 8.65], [-1.54, 6.75, 9.09], [-0.0, 4.81, 9.33], [-7.67, 1.48, 10.76], [-0.0, 8.34, 11.12], [-1.53, 6.41, 11.45], [-1.53, 7.48, 12.86], [-0.01, 5.56, 13.2], [-0.02, 8.01, 13.54], [-1.53, 4.76, 14.99], [-1.53, 7.16, 15.34], [-7.65, 0.84, 15.68], [-7.61, 1.84, 17.44], [-1.53, 4.46, 17.29], [-1.5, 7.08, 17.83], [-2.4, 4.54, 29.11], [-4.1, 4.54, 26.88], [-3.24, 6.0, 25.71], [-2.39, 4.54, 24.5], [-4.09, 4.53, 23.24], [-3.23, 5.99, 22.02], [-2.37, 4.49, 20.8], [-3.98, 4.6, 19.65], [-2.4, -1.3, 29.11], [-4.1, -1.31, 26.88], [-3.24, 0.15, 25.71], [-2.39, -1.31, 24.5], [-4.09, -1.31, 23.24], [-3.26, 0.17, 21.97], [-2.35, -1.31, 20.82], [-4.03, -1.3, 19.65], [-2.4, 1.62, 29.11], [-4.1, 1.62, 26.88], [-3.24, 3.08, 25.71], [-2.39, 1.62, 24.5], [-4.1, 1.61, 23.24], [-3.25, 3.06, 21.96], [-2.42, 1.6, 20.75], [-4.23, 1.64, 19.47], [-7.51, 1.62, 29.11], [-1.54, 6.0, 26.88], [-0.69, 7.47, 25.71], [-7.51, 1.62, 24.5], [-1.53, 6.0, 23.25], [-0.67, 7.48, 22.01], [-7.51, 1.63, 20.81], [-1.54, 5.97, 19.66], [-7.51, -4.23, 29.11], [-1.54, 0.15, 26.88], [-0.69, 1.62, 25.71], [-7.51, -4.23, 24.5], [-1.54, 0.16, 23.24], [-0.68, 1.62, 21.97], [-7.49, -4.19, 20.78], [-1.53, 0.13, 19.66], [-7.51, -1.3, 29.11], [-1.54, 3.08, 26.88], [-0.69, 4.54, 25.71], [-7.51, -1.31, 24.5], [-1.54, 3.07, 23.24], [-0.69, 4.52, 21.99], [-7.49, -1.34, 20.77], [-1.53, 2.96, 19.54], [-4.95, 3.08, 29.11], [-6.65, 3.08, 26.88], [-5.8, 4.54, 25.71], [-4.95, 3.08, 24.5], [-6.64, 3.08, 23.25], [-5.8, 4.55, 21.97], [-4.95, 3.11, 20.74], [-6.71, 3.09, 19.63], [-4.95, -2.77, 29.11], [-6.65, -2.77, 26.88], [-5.8, -1.31, 25.71], [-4.95, -2.77, 24.5], [-6.65, -2.77, 23.24], [-5.8, -1.3, 21.97], [-4.91, -2.75, 20.81], [-6.52, -2.75, 19.49], [-4.95, 0.16, 29.11], [-6.65, 0.15, 26.88], [-5.8, 1.62, 25.71], [-4.95, 0.15, 24.5], [-6.65, 0.15, 23.24], [-5.79, 1.62, 21.98], [-4.98, 0.16, 20.74], [-6.75, 0.19, 19.64]], "relaxed_positions_A": [[-6.13, 2.81, 6.73], [-4.61, 0.82, 6.86], [-4.6, 3.26, 7.07], [-4.6, 4.34, 8.65], [-6.14, 2.36, 9.09], [-4.6, 0.42, 9.33], [-4.6, 1.48, 10.76], [-4.6, 3.95, 11.12], [-6.14, 2.02, 11.45], [-6.14, 3.1, 12.86], [-4.6, 1.16, 13.21], [-4.6, 3.61, 13.55], [-6.13, 0.31, 15.0], [-6.14, 2.71, 15.3], [-4.57, 0.8, 15.68], [-4.54, 1.83, 17.14], [-6.02, -0.14, 17.27], [-5.97, 2.12, 17.99], [-3.07, 2.81, 6.73], [-1.54, 0.82, 6.86], [-1.53, 3.26, 7.07], [-1.53, 4.34, 8.65], [-3.07, 2.36, 9.09], [-1.53, 0.42, 9.33], [-1.53, 1.48, 10.76], [-1.54, 3.95, 11.12], [-3.07, 2.02, 11.45], [-3.07, 3.1, 12.86], [-1.53, 1.16, 13.21], [-1.54, 3.61, 13.56], [-3.05, 0.29, 14.99], [-3.07, 2.71, 15.32], [-1.54, 0.86, 15.69], [-1.53, 1.99, 17.25], [-3.06, -0.0, 17.36], [-3.07, 2.44, 17.85], [-4.6, -1.58, 6.73], [-3.07, 5.21, 6.86], [-3.07, -1.13, 7.07], [-3.07, -0.05, 8.65], [-4.6, -2.03, 9.09], [-3.07, 4.81, 9.33], [-3.07, 5.87, 10.76], [-3.07, -0.43, 11.12], [-4.6, -2.36, 11.45], [-4.6, -1.29, 12.86], [-3.06, 5.57, 13.17], [-3.06, -0.78, 13.58], [-4.61, 4.69, 14.99], [-4.6, -1.68, 15.3], [-3.09, 5.11, 15.54], [-3.09, 6.31, 17.92], [-4.71, 4.26, 17.27], [-4.76, -2.21, 17.98], [-7.67, -1.58, 6.73], [-6.14, 5.21, 6.86], [-6.13, -1.13, 7.07], [-6.13, -0.05, 8.65], [-0.0, 2.36, 9.09], [-6.14, 4.81, 9.33], [-6.13, -2.91, 10.76], [-6.14, -0.43, 11.12], [-7.67, -2.36, 11.45], [0.0, 3.1, 12.86], [-6.14, -3.23, 13.21], [-6.15, -0.76, 13.57], [-0.01, 0.3, 14.99], [-0.0, 2.74, 15.32], [-6.17, 5.19, 15.68], [-6.18, -2.53, 17.13], [-0.01, 0.03, 17.35], [0.0, 2.45, 17.84], [-1.53, 7.19, 6.73], [-0.0, 5.21, 6.86], [-7.67, 3.26, 7.07], [-7.67, 4.34, 8.65], [-1.54, 6.75, 9.09], [-0.0, 4.81, 9.33], [-7.67, 1.48, 10.76], [-0.0, 8.34, 11.12], [-1.53, 6.41, 11.45], [-1.53, 7.48, 12.86], [0.0, 5.57, 13.2], [-0.01, 8.0, 13.58], [-1.53, 4.74, 15.04], [-1.53, 7.16, 15.34], [-7.65, 0.8, 15.69], [-7.62, 1.87, 17.59], [-1.57, 4.5, 17.35], [-1.5, 7.0, 17.89], [-2.41, 4.56, 29.26], [-4.11, 4.56, 27.03], [-3.26, 6.02, 25.87], [-2.41, 4.56, 24.66], [-4.11, 4.55, 23.39], [-3.24, 6.03, 22.17], [-2.39, 4.51, 20.92], [-4.03, 4.63, 19.8], [-2.41, -1.29, 29.26], [-4.11, -1.29, 27.03], [-3.26, 0.17, 25.87], [-2.41, -1.29, 24.66], [-4.11, -1.29, 23.4], [-3.27, 0.18, 22.13], [-2.38, -1.29, 20.96], [-4.08, -1.27, 19.84], [-2.41, 1.64, 29.26], [-4.11, 1.63, 27.03], [-3.26, 3.09, 25.87], [-2.41, 1.63, 24.66], [-4.11, 1.64, 23.4], [-3.25, 3.07, 22.09], [-2.43, 1.62, 20.88], [-4.24, 1.65, 19.62], [-7.52, 1.64, 29.26], [-1.56, 6.02, 27.03], [-0.7, 7.48, 25.87], [-7.52, 1.63, 24.66], [-1.55, 6.01, 23.42], [-0.69, 7.47, 22.15], [-7.52, 1.63, 20.94], [-1.56, 5.98, 19.81], [-7.52, -4.21, 29.26], [-1.56, 0.17, 27.03], [-0.7, 1.63, 25.87], [-7.52, -4.22, 24.66], [-1.56, 0.17, 23.4], [-0.69, 1.64, 22.11], [-7.51, -4.18, 20.92], [-1.55, 0.16, 19.78], [-7.52, -1.29, 29.26], [-1.56, 3.09, 27.03], [-0.7, 4.56, 25.87], [-7.52, -1.29, 24.66], [-1.56, 3.09, 23.4], [-0.72, 4.56, 22.14], [-7.52, -1.32, 20.92], [-1.54, 2.98, 19.62], [-4.97, 3.1, 29.26], [-6.67, 3.09, 27.03], [-5.81, 4.56, 25.87], [-4.96, 3.09, 24.66], [-6.66, 3.1, 23.4], [-5.83, 4.57, 22.12], [-4.96, 3.11, 20.89], [-6.72, 3.1, 19.78], [-4.97, -2.75, 29.26], [-6.67, -2.76, 27.03], [-5.81, -1.29, 25.87], [-4.96, -2.76, 24.66], [-6.67, -2.76, 23.4], [-5.81, -1.3, 22.13], [-4.94, -2.74, 20.96], [-6.58, -2.74, 19.65], [-4.97, 0.17, 29.26], [-6.67, 0.17, 27.03], [-5.81, 1.63, 25.87], [-4.96, 0.17, 24.66], [-6.67, 0.17, 23.4], [-5.81, 1.64, 22.14], [-4.99, 0.18, 20.91], [-6.74, 0.18, 19.81]], "largest_force_eV_per_A": 0.074}, "run_times": ["structure search with the learned potential PET-MAD and D3 (162 atoms): 251 s on 16 vCPUs (AMD EPYC).", "r²SCAN+rVV10 relaxation of a slab in our DFT code, 3 runs (72 to 162 atoms): 43 to 186 s each on 16 vCPUs (AMD EPYC, Intel Xeon).", "r²SCAN+rVV10 single point of a slab in our DFT code, 3 runs (72 to 162 atoms): 51 to 349 s each on 16 vCPUs (AMD EPYC, Intel Xeon)."]}